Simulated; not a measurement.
{"formula": "Ba2MnGaSe5", "space_group": "Cmc2_1", "property": "relaxed structure and formation energy", "method": {"name": "r²SCAN+rVV10", "program": "dft"}, "notes": ["A learned potential took the relaxation's first steps, and DFT finished it. No distortion of lower symmetry was looked for, except any that an order of spins or orbitals brings, so the crystal may be unstable against one.", "The hull is built from a list of measured and predicted phases of these elements, in the same method. Most of those were relaxed by a learned potential and then loosely by DFT, which in a few left the potential's cell as it was.", "In our tests the cohesive energies of 22 transition metals missed by 0.4 eV per atom on average, and a compound carries its elements' errors in proportion.", "A label such as Ba1 counts that element's sites, in the structure's order.", "The formation energy is relative to bcc Ba, antiferromagnetic δ-Mn (lower in r²SCAN+rVV10 than its usual form), α-Ga and trigonal Se.", "Our list of phases has no other structure of this formula, so none was compared.", "Without a U, r²SCAN+rVV10 can turn an insulating sulfide or selenide with moments into a metal, as r²SCAN did GaV₄S₈ in our tests, though most such metals had no gap in HSE06 either.", "r²SCAN+rVV10 can give a metal moments that are too large, or that the real one lacks, and can choose the wrong order."], "caution": "Some of these results are doubtful; see the notes after them.", "values": {"formation_energy_eV_per_atom": -1.46, "energy_above_hull_meV_per_atom": 68, "cohesive_energy_eV_per_atom": 4.18, "band_gap_eV": 0.0, "states_at_fermi_level_per_eV_per_atom": 0.26, "unenhanced_sommerfeld_coefficient_mJ_per_K2_per_mol_of_atoms": 0.62, "density_g_per_cm3": 5.34, "volume_Å3_per_atom": 27.42, "magnetic_order": "ferromagnetic", "kind_of_order_is_decided_in_this_method": false, "net_moment_μB_per_formula_unit": 4.0, "dimensions_of_bonding": 3, "is_polar": true, "nearest_neighbours_Å": {"Ga–Se": 2.35, "Mn–Se": 2.48, "Ba–Se": 3.2}, "neighbours": {"Ba1": "8 Se at 3.20 to 3.86 Å", "Ba2": "8 Se (7 at 3.22 to 3.28 and 1 at 3.84 Å)", "Mn": "6 Se at 2.48 to 2.84 Å [MnSe₆ octahedron, uneven bonds, angles 81 to 104°]", "Ga": "4 Se (1 at 2.35, 1 at 2.41 and 2 at 2.50 Å) [GaSe₄, with angles of 101, 105, 111 and 117°]", "Se1": "2 Ga at 2.50 Å, 1 Mn at 2.69 Å and 2 Ba at 3.84 and 3.86 Å", "Se2": "2 Mn at 2.61 Å (104° apart) and 3 Ba (1 at 3.20 and 2 at 3.27 Å)", "Se3": "1 Ga at 2.41 Å, 2 Mn at 2.84 Å and 3 Ba (1 at 3.28 and 2 at 3.45 Å)", "Se4": "1 Mn at 2.48 Å and 4 Ba (2 at 3.24 and 2 at 3.26 Å)", "Se5": "1 Ga at 2.35 Å and 4 Ba (2 at 3.22 and 2 at 3.30 Å)"}, "shortest_distances_of_other_pairs_Å": {"Mn–Ga": 3.53, "Ba–Ga": 3.93}, "lowest_mixture_of_other_formulas": [{"formula": "Ba2Ga2Se5", "space_group": "Pbca", "share_of_atoms": 0.5, "formation_energy_eV_per_atom": -1.531, "structure_is_by_analogy": true}, {"formula": "Ba2MnSe3", "space_group": "Pnma", "share_of_atoms": 0.333, "formation_energy_eV_per_atom": -1.942, "structure_is_from": "the Materials Project"}, {"formula": "MnSe2", "space_group": "P-3m1", "share_of_atoms": 0.167, "formation_energy_eV_per_atom": -0.685, "structure_is_by_analogy": true}], "energy_above_that_mixture_meV_per_atom": 68}, "structure": {"cell": {"a": 4.119, "b": 18.338, "c": 13.066}, "sites": [["Ba", "4a", 0, 0.1206, 0], ["Ba", "4a", 0, 0.1367, 0.3749], ["Mn", "4a", 0, 0.2074, 0.6648], ["Ga", "4a", 0, 0.4349, 0.2564], ["Se", "4a", 0, 0.0612, 0.6487], ["Se", "4a", 0, 0.2926, 0.0419], ["Se", "4a", 0, 0.3097, 0.3126], ["Se", "4a", 0, 0.3419, 0.6836], ["Se", "4a", 0, 0.5036, 0.408]], "relaxed_in": "r²SCAN+rVV10", "before_relaxation": {"source": "a calculated one from the Alexandria database", "space_group": "Cmc2_1", "cell": {"a": 4.176, "b": 18.8, "c": 13.167}, "sites": [["Ba", "4a", 0, 0.1245, 0], ["Ba", "4a", 0, 0.1335, 0.3767], ["Mn", "4a", 0, 0.2095, 0.6652], ["Ga", "4a", 0, 0.4297, 0.2577], ["Se", "4a", 0, 0.0694, 0.6495], ["Se", "4a", 0, 0.2934, 0.0445], ["Se", "4a", 0, 0.306, 0.3139], ["Se", "4a", 0, 0.3404, 0.6847], ["Se", "4a", 0, 0.5, 0.4081]]}}, "notes_on_the_results": {"notes": ["The states at the Fermi level are averaged over about 0.1 eV. Its bands overlap so little that this average may be what gives it most of them, so they and the Sommerfeld coefficient are only rough.", "Through its 8 Se, Ba1 shares faces with 3 Ba, edges with 3 Ba, 3 Mn and 2 Ga, and corners with 4 Ba, 3 Mn and 2 Ga. Through its 8 Se, Ba2 shares faces with 3 Ba and 1 Mn, edges with 3 Ba and 2 Mn, and corners with 4 Ba, 2 Mn and 5 Ga. Through its 6 Se, Mn shares a face with 1 Ba, edges with 5 Ba, 2 Mn and 2 Ga, and corners with 5 Ba. Through its 4 Se, Ga shares edges with 2 Ba and 2 Mn, and corners with 7 Ba and 2 Ga (Ga–Se–Ga 111°).", "The MnSe₂ in the mixture lies 50 meV per atom below a measured form, which is in space group Pa-3 (COD 1010097).", "The magnetic order is undecided, since the lowest states are too close to rank with confidence.", "It has no gap, as the valence and conduction bands overlap, by at least 0.20 eV."], "on_the_method": {"known_error": "On compounds with a large volume per atom in our tests, it missed measured formation enthalpies by 0.06 eV per atom and volumes by 1.7% on average. Its competing phases and elements may have used any of our builds. Put on one zero, their energies agreed within 0.13 meV per atom in nine of ten, but about one magnetic run in fifty ended in another state."}}, "run_times": {"relaxation_and_ground_state": ["The learned potential PET-OMat, first guess at the structure, which DFT may not use (18 atoms): 10 s on 4 vCPUs (AMD EPYC).", "r²SCAN+rVV10 single point (18 atoms, 20 k-points, spin-polarised): 35 s on 4 vCPUs (AMD EPYC).", "r²SCAN+rVV10 single point, 10 runs (spin-polarised): from 20 s (18 atoms, 80 k-points, light settings) to 97 s (36 atoms, 90 k-points) on 16 vCPUs (AMD EPYC), summing to 7.2 min.", "r²SCAN+rVV10 relaxation (18 atoms, 80 k-points, spin-polarised, 8 steps): 91 s on 16 vCPUs (AMD EPYC).", "r²SCAN+rVV10 single point with band energies, 3 runs (18 atoms, 180 k-points, spin-polarised): from 59 s (bands at 30 k-points) to 1.8 min (bands at 98 k-points) on 16 vCPUs (AMD EPYC), summing to 3.8 min.", "Together these used 3.4 vCPU-hours."]}}